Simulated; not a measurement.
{"formula": "Cs2PbMnCl6", "space_group": "Fm-3m", "property": "band gap", "method": {"name": "HSE06, without phonons or spin–orbit coupling, but for the values that name the coupling", "program": "dft", "known_error": "In our tests on 44 magnetic insulators of 3d metals, HSE06 missed the measured gap, mostly an edge of absorption, by 0.7 eV on average, and was usually too wide."}, "notes": ["Whether the gap is direct is judged in the zone of the magnetic cell, which is twice as large as the crystal's primitive cell and folds its bands.", "Excitations within a partly filled d shell can absorb light far below this gap.", "That is with the moments along c, and is only an estimate, since a magnet's band edges may be other states in the two methods.", "The remaining notes are on the crystal's structure and ground state.", "r²SCAN+U+rVV10 can choose the wrong magnetic order, or give one to a crystal that really has none."], "structure": {"cell": {"a": 10.686}, "sites": [["Cs", "8c", 0.25, 0.25, 0.25], ["Pb", "4a", 0, 0, 0], ["Mn", "4b", 0.5, 0.5, 0.5], ["Cl", "24e", 0.2644, 0, 0]], "relaxed_in": "r²SCAN+U+rVV10 (U = 1.7 eV on Mn)", "starting_structure": "a calculated one from the Alexandria database"}, "values": {"band_gap_eV": 4.04, "gap_type": "indirect", "least_direct_gap_eV": 4.1, "band_gap_with_spin_orbit_eV": 3.55, "sizes_of_the_largest_moments_within_atomic_spheres_μB": {"Mn": 4.47}}, "ground_state": {"method": "r²SCAN+U+rVV10", "program": "dft", "energy_above_hull_meV_per_atom": 8, "band_gap_eV": 3.5, "band_gap_with_spin_orbit_eV": 3.0, "magnetic_order": "antiferromagnetic"}, "notes_on_the_results": {"notes": ["The gap with spin–orbit coupling is HSE06's, less the 0.49 eV that the coupling takes from the gap in r²SCAN+U+rVV10 on this structure."]}, "run_times": {"this_property": ["HSE06 single point with band energies (20 atoms, 16 k-points, bands at 2 k-points, spin-polarised): 33 s on 16 vCPUs (AMD EPYC)."]}}